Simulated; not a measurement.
{"formula": "Li2Fe3PtO8", "space_group": "R-3m", "property": "relaxed structure and formation energy", "method": {"name": "r²SCAN+U (U = 2.5 eV on Fe)", "program": "dft", "known_error": "On oxides and halides with a U in our tests, it missed measured formation enthalpies by 0.03 eV per atom and volumes by 1% on average. Its competing phases and elements may have used any of our builds. Put on one zero, their energies agreed within 0.13 meV per atom in nine of ten, but about one magnetic run in fifty ended in another state."}, "notes": ["A learned potential took the relaxation's first steps, and DFT finished it. No distortion of lower symmetry was looked for, except any that an order of spins or orbitals brings, so the crystal may be unstable against one.", "The values with spin–orbit coupling rest on a further run, with no atom moved and the spins started along c. All the others leave it out.", "The hull is built from a list of measured and predicted phases of these elements, in the same method. Most of those were relaxed by a learned potential and then loosely by DFT, which in a few left the potential's cell as it was.", "The energies of the metals with a U, and of O₂, F₂ and Cl₂, each have a shift that is fitted to measured formation enthalpies.", "The states at the Fermi level are averaged over about 0.1 eV.", "A label such as O1 counts that element's sites, in the structure's order.", "The formation energy is relative to bcc Li, Fe's fitted energy, fcc Pt and O₂'s fitted energy.", "Our list of phases has no other structure of this formula, so none was compared.", "r²SCAN+U can choose the wrong magnetic order, or give one to a crystal that really has none."], "caution": "Some of these results are doubtful; see the notes after them.", "values": {"formation_energy_eV_per_atom": -1.563, "energy_above_hull_meV_per_atom": 32, "band_gap_eV": 0.0, "states_at_fermi_level_per_eV_per_atom": 0.2, "unenhanced_sommerfeld_coefficient_mJ_per_K2_per_mol_of_atoms": 0.47, "density_g_per_cm3": 5.59, "volume_Å3_per_atom": 10.7, "magnetic_order": "ferromagnetic", "kind_of_order_is_decided_in_this_method": false, "net_moment_μB_per_formula_unit": 14.0, "formation_energy_with_spin_orbit_eV_per_atom": -1.57, "band_gap_with_spin_orbit_eV": 0.0, "states_at_fermi_level_with_spin_orbit_per_eV_per_atom": 0.2, "dimensions_of_bonding": 3, "is_polar": false, "nearest_neighbours_Å": {"Fe–O": 1.98, "Li–O": 1.99, "Pt–O": 2.01}, "neighbours": {"Li": "4 O (1 at 1.99 and 3 at 2.00 Å) [LiO₄ tetrahedron]", "Fe": "6 O (2 at 1.98 and 4 at 2.03 Å) [FeO₆ octahedron, angles 83 to 97°]", "Pt": "6 O at 2.01 Å [PtO₆ octahedron, angles 84 to 96°]", "O1": "3 Fe at 1.98 Å and 1 Li at 1.99 Å", "O2": "1 Li at 2.00 Å, 1 Pt at 2.01 Å and 2 Fe at 2.03 Å"}, "shortest_distances_of_other_pairs_Å": {"Fe–Fe": 2.96, "Fe–Pt": 3.0, "Li–Fe": 3.45, "Li–Pt": 3.46, "Li–Li": 3.58}, "lowest_mixture_of_other_formulas": [{"formula": "LiFe5O8", "space_group": "P4_332", "share_of_atoms": 0.6, "formation_energy_eV_per_atom": -1.789, "structure_is_from": "the Materials Project"}, {"formula": "Li3Pt3O8", "space_group": "R-3m", "share_of_atoms": 0.2, "formation_energy_eV_per_atom": -1.259, "structure_is_from": "Alexandria"}, {"formula": "Li2PtO3", "space_group": "C2", "share_of_atoms": 0.171, "formation_energy_eV_per_atom": -1.569, "structure_is_from": "the Materials Project"}, {"formula": "O2", "share_of_atoms": 0.029}], "energy_above_that_mixture_meV_per_atom": 32}, "structure": {"cell": {"a": 5.921, "c": 14.806}, "sites": [["Li", "6c", 0, 0, 0.3691], ["Fe", "9d", 0.5, 0, 0.5], ["Pt", "3a", 0, 0, 0], ["O", "6c", 0, 0, 0.2345], ["O", "18h", 0.1521, 0.8479, 0.0858]], "relaxed_in": "r²SCAN+U (U = 2.5 eV on Fe)", "before_relaxation": {"source": "a calculated one, made by putting other elements into a structure from the Materials Project or the Crystallography Open Database and relaxing it with the learned potential PET-OMat", "space_group": "R-3m", "cell": {"a": 5.834, "c": 14.869}, "sites": [["Li", "6c", 0, 0, 0.3683], ["Fe", "9d", 0.5, 0, 0.5], ["Pt", "3a", 0, 0, 0], ["O", "6c", 0, 0, 0.2342], ["O", "18h", 0.152, 0.848, 0.0885]]}}, "notes_on_the_results": {"notes": ["Through its 4 O, Li shares corners with 9 Fe and 3 Pt. Through its 6 O, Fe shares edges with 4 Fe and 2 Pt, and corners with 6 Li. Through its 6 O, Pt shares edges with 6 Fe, and corners with 6 Li.", "The magnetic order is undecided, since the lowest states are too close to rank with confidence.", "Occupations of the d shells' natural orbitals, out of 1 for each spin, with U = 2.5 eV on Fe: Fe, majority 1.00 × 3, 0.99, 0.95 and minority 0.31, 0.27, 0.09 × 2, 0.06.", "The electrons with a U may settle in several states, and this is the lowest that a search found in this cell.", "Its Fermi level lies about 0.5 eV below a gap of about 1.1 eV, with 1 hole between them for every 14 atoms.", "The crystal comes out as a metal with its U, which suits insulators: a U favours moments, and an order of charges or orbitals that would open a gap can be missed."]}, "run_times": {"relaxation_and_ground_state": ["The learned potential PET-OMat, first guess at the structure, which DFT may not use (14 atoms): 10 s on 4 vCPUs (AMD EPYC).", "r²SCAN+U single point, 13 runs: from 9 s (14 atoms, 5×5×5 k-mesh, light settings) to 3.2 min (14 atoms, 4×4×4 k-mesh, spin-polarised) on 4 vCPUs (Intel Xeon), summing to 7.0 min.", "r²SCAN+U single point, 11 runs (spin-polarised): from 9 s (28 atoms, 64 k-points, light settings) to 30 s (56 atoms, 64 k-points, light settings) on 16 vCPUs, summing to 3.2 min.", "r²SCAN+U search for the lowest filling of the orbitals, 3 runs (14 atoms, 16 k-points, spin-polarised, light settings): 18 s to 5.3 min each on 4 vCPUs (Intel Xeon), summing to 6.1 min.", "r²SCAN+U relaxation, 2 runs (14 atoms, 320 k-points, spin-polarised): 15 s (7 steps) and 45 s (8 steps) on 16 vCPUs.", "r²SCAN+U single point, 3 runs (14 atoms, 4×4×4 k-mesh, spin-polarised): 40 to 41 s each on 4 vCPUs (Intel Xeon), summing to 2.0 min.", "r²SCAN+U single point (14 atoms, 4×4×4 k-mesh, spin-polarised): 1.8 min on 16 vCPUs (AMD EPYC).", "r²SCAN+U single point, with its SCF unconverged (14 atoms, 4×4×4 k-mesh, spin-polarised): 4.4 min on 4 vCPUs (Intel Xeon).", "r²SCAN+U relaxation (14 atoms, 320 k-points, spin-polarised, 8 steps): 61 s on 16 vCPUs (AMD EPYC).", "r²SCAN+U single point with band energies, 3 runs (14 atoms, 784 k-points, spin-polarised): from 11 s (bands at 31 k-points) to 19 s (bands at 26 k-points) on 16 vCPUs, summing to 45 s.", "r²SCAN+U single point with density of states (14 atoms, 5×5×5 k-mesh, 10×10×10 k-mesh for the density of states, spin-polarised): 12 s on 16 vCPUs (AMD EPYC).", "r²SCAN+U+SOC single point with density of states (14 atoms, 5×5×5 k-mesh, 10×10×10 k-mesh for the density of states): 41 s on 16 vCPUs (Intel Xeon).", "Together these used 3.6 vCPU-hours."]}}